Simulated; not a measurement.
{"formula": "ZnGaAlTe2Se2", "space_group": "P1", "property": "dielectric response", "method": {"name": "r²SCAN perturbation theory for the field, and r²SCAN+rVV10 finite displacements for the vibrations, at 0 K", "program": "dft", "known_error": "In our tests against measurements, in r²SCAN, electronic permittivities of main-group and closed-shell compounds were typically 4% too high (65 crystals), and static ones under 20 were 4% off (85, mostly measured at room temperature)."}, "notes": ["The indices and the reflectance, at normal incidence, hold well below the gap and above the vibrations, and the polarisability is by Clausius and Mossotti's relation. A single permittivity is a mean over directions, and the single index and the reflectance follow from the mean electronic permittivity. The principal indices are listed lowest first, and the birefringence is their spread.", "Tensors have x along a and y in the plane of a and b, and a Born tensor is that of the atom at its site's listed position, with a row for each direction of the field. An element's sites are numbered in the structure's order.", "The listed frequencies are harmonic, at Γ and transverse, with each degenerate set given once. Stability away from Γ wasn't calculated.", "The static permittivity is for a cell that keeps its shape, so it leaves out any part from a piezoelectric strain.", "The values leave out spin–orbit coupling.", "The remaining notes are on the crystal's structure and ground state.", "The gap in r²SCAN+rVV10 is typically 20 to 30% too narrow, by our tests.", "With spin–orbit coupling a gap in r²SCAN+rVV10 is usually too narrow, so it needn't be nearer the real one than the gap without."], "values": {"static_permittivity": 9.93, "electronic_permittivity": 7.26, "ionic_permittivity": 2.68, "refractive_index": 2.69, "principal_refractive_indices": [2.657, 2.677, 2.746], "birefringence": 0.089, "reflectance_below_the_gap": 0.21, "electronic_polarisability_Å3_per_formula_unit": 30.5, "static_permittivity_tensor": [[9.56, -0.01, 0.09], [-0.01, 9.8, 0.01], [0.09, 0.01, 10.4]], "electronic_permittivity_tensor": [[7.07, -0.01, 0.04], [-0.01, 7.26, -0.16], [0.04, -0.16, 7.44]], "born_charges_e": [{"site": "Zn", "mean": 2.05, "tensor": [[2.12, 0.35, 0.03], [-0.34, 2.17, -0.02], [-0.07, 0.03, 1.86]]}, {"site": "Ga", "mean": 2.6, "tensor": [[2.4, 0.03, -0.01], [-0.05, 2.39, -0.01], [0.01, 0.04, 3.0]]}, {"site": "Al", "mean": 2.46, "tensor": [[2.48, -0.65, 0], [0.65, 2.54, -0.03], [0.09, 0.07, 2.37]]}, {"site": "Te1", "mean": -1.53, "tensor": [[-1.37, -0.35, 0.19], [-0.48, -1.66, -0.47], [0.22, -0.38, -1.55]]}, {"site": "Te2", "mean": -1.48, "tensor": [[-1.55, 0.48, -0.36], [0.36, -1.41, -0.37], [-0.32, -0.4, -1.49]]}, {"site": "Se1", "mean": -2.06, "tensor": [[-2.13, 0.42, 0.66], [0.33, -1.93, 0.34], [0.43, 0.23, -2.11]]}, {"site": "Se2", "mean": -2.04, "tensor": [[-1.94, -0.28, -0.51], [-0.47, -2.1, 0.57], [-0.36, 0.41, -2.09]]}], "infrared_active_frequencies_cm-1": [70, 72, 90, 97, 98, 112, 123, 158, 175, 178, 186, 200, 206, 226, 231, 314, 324, 356], "permittivity_that_each_adds": [0.06, 0.07, 0.0, 0.02, 0.0, 0.28, 0.0, 0.04, 0.08, 0.18, 0.24, 0.46, 0.06, 0.22, 0.26, 0.25, 0.27, 0.19], "other_optical_frequencies_cm-1": [], "highest_polar_longitudinal_frequency_cm-1": 371}, "structure": {"cell": {"a": 5.723, "b": 5.797, "c": 6.937, "alpha": 113.61, "beta": 113.95, "gamma": 90.07}, "sites": [["Zn", "1a", 0, 0, 0], ["Ga", "1a", 0.2709, 0.7668, 0.4972], ["Al", "1a", 0.4984, 0.5383, 0.9952], ["Te", "1a", 0.1018, 0.1502, 0.7266], ["Te", "1a", 0.8674, 0.3909, 0.2687], ["Se", "1a", 0.3927, 0.8989, 0.2526], ["Se", "1a", 0.6297, 0.6305, 0.741]], "relaxed_in": "r²SCAN+rVV10", "starting_structure": "a calculated one from the Open Quantum Materials Database"}, "ground_state": {"method": "r²SCAN+rVV10", "program": "dft", "energy_above_hull_meV_per_atom": 45, "magnetic_order": "none"}, "notes_on_the_results": {"notes": ["Of the 2.68 that the ions add to the mean permittivity, 0.46 comes from the vibration at 200 cm⁻¹ (kinetic energy 55% Ga, 28% Te and 12% Se), 0.28 from that at 112 cm⁻¹ (54% Se, 22% Ga and 20% Te) and 0.27 from that at 324 cm⁻¹ (84% Al and 11% Se). The polar vibrations' mean frequency, weighted by what each adds and taken over inverse squares, is 177 cm⁻¹. That leaves out those under 72 cm⁻¹, which together add only 0.06.", "The lowest optical vibration's kinetic energy is 50% Te, 21% Zn and 18% Se, and the highest one's 82% Al and 15% Se."]}, "run_times": {"this_property": ["r²SCAN+rVV10 finite-difference Γ-point phonons with their ground state (7 atoms, 96 k-points): 3.1 min on 16 vCPUs (Intel Xeon).", "r²SCAN DFPT permittivity and Born charges with their ground state (7 atoms, 96 k-points, further k-points of its own for the field's response): 99 s on 16 vCPUs (Intel Xeon).", "Together these used 77 vCPU-minutes."]}}